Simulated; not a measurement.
{"title": "Diffusion of Cu through Ti₂N, by Ti vacancies", "series": ["Cu in conducting nitrides, on a metal's site", "Guests in Ti₂N, on the Ti site"], "method": "Plane-wave PAW DFT in our DFT code, in a neutral periodic cell of the ideal crystal, of fixed size, at 0 K, with no zero-point energy or spin–orbit coupling. The learned potential PET-MAD-S 1.6 proposed starting structures, and gives none of the values. r²SCAN relaxed them with quicker settings: a 2×2×2 k-mesh, a smearing of 0.2 eV, coarser grids, larger cores for a host's late metals, and plane waves that fade out around 390 eV. r²SCAN's energies are single points at those structures, on a 6×6×6 mesh (interpolated from a coarser one) with that cutoff at 510 eV and a search for lower electronic and magnetic states, and are extrapolated from a smearing of 0.1 eV to none. PBEsol, RPBE and optB86b-vdW gave single points on the coarse mesh, with spin only where r²SCAN has moments and with those structures stretched to each one's own lattice, and take r²SCAN's correction for the mesh. HSE06 did likewise at r²SCAN's lattice, for r²SCAN's lowest form and highest saddle alone, though a hybrid on so coarse a mesh is unreliable in a conductor.", "search": "The potential found 14 forms and tried 48 paths between them. r²SCAN then made 14 relaxations, screened the saddles that could matter by single points, and made 6 climbing-image elastic bands, from bent starts. No saddle's vibrations were calculated. The search allows one vacancy, within 5.2 Å of the guest, and at most one host atom on a wrong site, so it leaves out clusters of vacancies. This is diffusion through the perfect lattice, while in a real film grain boundaries are often much faster.", "definitions": "The migration barrier is the highest saddle of the lowest path found on which the guest can travel without end, over the defect's lowest form. The pair has to travel as a whole, so the vacancy must also get round the guest, or leave it and come back. A binding energy is positive where the two attract. The activation energies are the highest saddle over the lone guest on its site, with and without the cost of making the vacancy, and hold at low temperature while few guests are paired. But where a vacancy costs less than the binding energy, most guests on these sites are paired in equilibrium, so the one with equilibrium vacancies counts from the pair, and equals the migration barrier. Clusters aren't allowed for. A guest that prefers another sort of site has to pay that difference too. A removed host atom goes to a reservoir at either of two limits. Each is where the host meets that pure element (hexagonal close-packed Ti; N₂ gas) or, if that comes first, where the other element's vacancies cost nothing. Each method has its own limits, which are named as in r²SCAN. These are outer bounds, which ignore antisites, the host's other compounds and any that the guest would form. A relaxation volume is by how much the defect would swell the crystal at a fixed shape (which the bulk modulus also assumes), and directions are on the conventional cell's three axes.", "known_errors": "Against measurements, the main method's activation energies with equilibrium vacancies, taken at a pure element's chemical potential or midway between the two and not at these records' narrower limits, were 51% off on average (2.25 eV, and at worst 101% too high, for Mo in MoSi₂) for 10 cases in TiC, ZrC, NbC, NiAl, MoSi₂, TiSi₂, CoSi₂ and TiN, and 9 were too high. That misses our mark for the values. The other functionals erred alike. The cell's size and the search's limits explain a part. The rest, which wasn't tested, is probably that real samples are off stoichiometry, and diffuse by clusters of defects or along boundaries. So diffusion in a real film may be many decades faster. The barrier wasn't checked apart from the other terms. In tests, a final mesh 1.6 times as dense moved 9 barriers by 0.01 eV on average (0.4% of their size, and 0.03 eV at most), and 21 vacancies' formation energies by 0.03 eV on average (1.4% of their size, and 0.13 eV at most). Cells of twice the size moved 14 barriers by 0.09 eV on average (3.0% of their size, and 0.39 eV at most), and 12 vacancies' formation energies by 0.07 eV on average (2.3% of their size, and 0.29 eV at most). VASP in our DFT code's place moved 7 barriers by 0.01 eV on average (0.3% of their size, and 0.02 eV at most), and 4 vacancies' formation energies by 0.01 eV on average (0.3% of their size, and 0.02 eV at most). The search can miss a lower path or form. Of 53 routes that a test searched again, twice as hard and with other potentials, 4 ended with a saddle or a resting form over 0.1 eV lower, and 2 with one that much higher, by up to 23% of the barrier. Binding energies are less sure in proportion. The denser mesh moved 7 of them by 0.03 eV on average (9% of their size, and 0.06 eV at most), and the larger cells moved 10 by 0.04 eV (10%, and 0.14 eV at most).", "host": {"name": "Ti₂N", "structure": "anti-rutile", "space_group": "P4_2/mnm (136)", "r²SCAN lattice constants, Å": [4.935, 4.935, 3.023], "r²SCAN bulk modulus, GPa": 217, "supercell": "96 sites, at least 11.57 Å from their images", "formation energy, eV per atom": {"r²SCAN": -1.47, "PBEsol": -1.47, "RPBE": -1.18, "optB86b-vdW": -1.45}, "r²SCAN chemical potentials, in eV from the pure elements'": {"Ti-rich": {"Ti": 0.0, "N": -4.4}, "N-rich": {"Ti": -2.2, "N": 0.0}}}, "values": {"migration barrier, eV": {"r²SCAN": 2.35, "PBEsol": 2.32, "RPBE": 2.17, "optB86b-vdW": 2.21, "HSE06": 2.44}, "vacancy's formation energy, eV": {"against pure Ti": {"r²SCAN": 3.86, "PBEsol": 4.1, "RPBE": 3.46, "optB86b-vdW": 3.94}, "Ti-rich": {"r²SCAN": 3.86, "PBEsol": 4.1, "RPBE": 3.46, "optB86b-vdW": 3.94}, "N-rich": {"r²SCAN": 1.66, "PBEsol": 1.89, "RPBE": 1.69, "optB86b-vdW": 1.76}}, "activation energy with equilibrium vacancies, eV": {"Ti-rich": {"r²SCAN": 5.79, "PBEsol": 6.0, "RPBE": 5.26, "optB86b-vdW": 5.75}, "N-rich": {"r²SCAN": 3.59, "PBEsol": 3.79, "RPBE": 3.48, "optB86b-vdW": 3.58}}, "binding energy of the lowest pair, eV": {"r²SCAN": 0.42, "PBEsol": 0.42, "RPBE": 0.38, "optB86b-vdW": 0.4}, "activation energy at a fixed concentration of vacancies, eV": {"r²SCAN": 1.93, "PBEsol": 1.9, "RPBE": 1.79, "optB86b-vdW": 1.81}, "r²SCAN binding energy of a pair 4.66 Å apart, partly with the quicker settings, eV": 0.01, "the path's highest hop that moves the guest": {"in which": "the guest moves 2.78 Å", "its top over the lowest pair, eV": {"r²SCAN": 0.59, "PBEsol": 0.67, "RPBE": 0.48, "optB86b-vdW": 0.56}}, "directions": "That barrier is for travel in all three dimensions.", "agreement": "r²SCAN, PBEsol, RPBE and optB86b-vdW put the migration barrier from 2.17 to 2.35 eV, a spread of 8% of r²SCAN's value."}, "rates": {"about": "Each is log₁₀ of a rate in s⁻¹, as ν exp(−E/kT) with that functional's energy. ν is 5.4 THz, the frequency in a sine-shaped well of the limiting hop's r²SCAN height, length and mass. That leaves out the entropy and the number of equivalent hops, which can add two or more decades, and an error of 0.1 eV is 0.75 decades at 400 °C.", "one pair's passages over the highest saddle": {"100 °C": {"r²SCAN": -19.0, "PBEsol": -18.5, "RPBE": -16.6, "optB86b-vdW": -17.1}, "400 °C": {"r²SCAN": -4.8, "PBEsol": -4.6, "RPBE": -3.5, "optB86b-vdW": -3.8}, "800 °C": {"r²SCAN": 1.7, "PBEsol": 1.9, "RPBE": 2.5, "optB86b-vdW": 2.3}}}, "the lowest form, in r²SCAN": {"form": "The guest is on a site of Ti, 0.03 Å from its centre. Empty site: Ti (3.0 Å from the guest).", "guest's nearest atoms' distances, Å": {"N": [2.03, 2.08, 2.08]}, "guest's moment, μB": 0.0, "relaxation volume, Å³": -4.8, "atoms around the guest (x y z from it, Å)": "N -1.43 -1.43 -0.04; N 1.04 1.04 -1.47; N 0.99 0.99 1.54; Ti 1.97 1.97 0.05; Ti 2.38 -0.49 -1.51; Ti -0.49 2.38 -1.51; Ti -2.42 -0.44 -1.53; Ti -0.44 -2.42 -1.53; Ti 2.43 -0.48 1.52; Ti -0.48 2.43 1.52; Ti -0.47 -2.47 1.47; Ti -2.47 -0.47 1.47; Ti -0.01 -0.01 3.05"}, "the highest saddle, in r²SCAN": {"on a hop in which": "an atom of Ti moves 2.84 Å", "that atom's nearest atoms' distances, Å": {"N": [1.93, 2.29]}, "guest's nearest atoms' distances, Å": {"N": [2.03, 2.03, 2.26]}, "guest's moment, μB": 0.0, "relaxation volume, Å³": -4.1, "atoms around the guest (x y z from it, Å)": "N -1.32 -1.53 -0.11; N 1.12 0.95 1.40; N 1.30 0.92 -1.60; Ti -0.39 1.26 -2.44; Ti -2.35 -0.56 1.39; Ti -0.35 2.41 1.42; Ti 2.09 1.95 -0.13; Ti -0.33 -2.54 1.38; Ti -2.37 -0.55 -1.61; Ti -0.27 -2.42 -1.62; Ti 0.12 -0.05 2.94; Ti 2.56 -0.53 1.41; Ti 2.56 -0.59 -1.62; Ti -2.77 1.94 -0.13"}, "path": {"about": "Energies here are r²SCAN's with the quicker settings, over form A, which is the lowest with the final ones. These hops can be repeated without end, and each round advances the guest by 2.47 Å along [0 1 0] on average.", "forms": {"A": {"energy, eV": 0.0, "form": "The guest is on a site of Ti, 0.03 Å from its centre. Empty site: Ti (3.0 Å from the guest)."}, "B": {"energy, eV": 0.3, "form": "The guest is on a site of Ti, 0.16 Å from its centre. Empty site: Ti (2.8 Å from the guest)."}, "C": {"energy, eV": 0.26, "form": "The guest is on a site of Ti, 0.08 Å from its centre. Empty site: Ti (2.9 Å from the guest)."}}, "hops": [{"from": "A", "to": "B", "in which": "an atom of Ti moves 2.84 Å", "top, eV": 2.33}, {"from": "B", "to": "C", "in which": "the guest moves 2.78 Å", "top, eV": 0.58}, {"from": "C", "to": "A", "in which": "an atom of Ti moves 2.83 Å", "top, eV": 2.12}]}, "run_times": ["r²SCAN relaxation of the perfect supercell, in our DFT code (96 atoms): 59 s on 16 vCPUs (AMD EPYC).", "r²SCAN single points at the full cutoff, on the fine mesh with a search for lower electronic states, and on the coarse mesh, in our DFT code, 8 runs (95 to 96 atoms): 547 to 1,204 s each on 16 vCPUs (AMD EPYC, Intel Xeon).", "single points in PBEsol, RPBE, optB86b-vdW, in our DFT code, 4 runs (95 to 96 atoms): 85 to 712 s each on 8 vCPUs (AMD EPYC).", "relaxations of a reference crystal or molecule in each functional, in our DFT code, 8 runs (1 to 6 atoms): 6 to 43 s each on 8 vCPUs (AMD EPYC).", "a search for forms and paths with the learned potential PET-MAD-S 1.6, which only proposes structures (95 atoms): 535 s on 8 vCPUs (AMD EPYC).", "a stretch of the search for the lowest path, which is many r²SCAN relaxations and elastic bands, in our DFT code (95 atoms): 1,561 s on 16 vCPUs (AMD EPYC).", "single points in HSE06, in our DFT code (95 atoms): 39 s on one H200.", "a search for single sites' forms with the learned potential PET-MAD-S 1.6, which only proposes structures, 2 runs (95 to 96 atoms): 79 to 418 s each on 4 vCPUs (AMD EPYC).", "r²SCAN relaxations of one site, in our DFT code, 2 runs (95 to 96 atoms): 63 to 261 s each on 8 vCPUs (AMD EPYC)."]}